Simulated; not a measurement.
{"formula": "GdAu2(SO4)4", "space_group": "C2/m", "property": "Mössbauer parameters", "of": {"nucleus": "197Au"}, "method": {"name": "r²SCAN", "program": "dft", "known_error": "Those of linear gold(I) were 11 to 38% too small, and those of square-planar gold(III) up to 1.9 mm/s off, most of all where the measured one is near zero. These runs use the DFT code's usual PAW data, as the ground state did."}, "notes": ["The hyperfine field rests on the calculated magnetic order, leaves out its orbital and dipolar parts, which can be as large, and isn't given as a value. It has hardly been tested at this nucleus, and may be several times off.", "Spin–orbit coupling is left out, which can move the gradients at and beside Gd and Au. In our tests it moved some heavy elements' by next to nothing, and Bi's in Bi₂Se₃ by over half.", "The gradients are those of the magnetic state, whose order, uneven filling of the orbitals or slight distortion can give a site a gradient or an asymmetry that the structure's symmetry forbids.", "Where the asymmetry is near 1, the signs and Vzz's axis say little.", "The line was fitted to shifts from −1.47 to +2.45 mm/s, so one outside that range may be further off.", "The remaining notes are on the crystal's structure and ground state.", "r²SCAN can choose the wrong magnetic order, or give one to a crystal that really has none."], "caution": "The crystal's structure or ground state is in some doubt; see the notes after the results.", "structure": {"cell": {"a": 8.914, "b": 8.913, "c": 8.607, "beta": 108.51}, "sites": [["Gd", "2a", 0, 0, 0], ["Au", "2c", 0, 0, 0.5], ["Au", "2d", 0, 0.5, 0.5], ["S", "8j", 0.1715, 0.2512, 0.7415], ["O", "8j", 0.0241, 0.3497, 0.6789], ["O", "8j", 0.1409, 0.1594, 0.8682], ["O", "8j", 0.1854, 0.1584, 0.6035], ["O", "8j", 0.1879, 0.1555, 0.1996]], "relaxed_in": "r²SCAN", "starting_structure": "a guess, made by putting other elements into another crystal's structure, and relaxing or resizing it with learned potentials"}, "values": {"sites": {"Au1": {"isomer_shift_mm_per_s": null, "quadrupole_splitting_mm_per_s": 2.33, "Vzz_1e21_V_per_m2": 21.8, "asymmetry": 0.2, "Vzz_axis": "at 88° to its shortest bond (to O)", "contact_hyperfine_field_T": null}, "Au2": {"isomer_shift_mm_per_s": null, "quadrupole_splitting_mm_per_s": 0.82, "Vzz_1e21_V_per_m2": 6.81, "asymmetry": 0.91, "Vzz_axis": "at 86° to its shortest bond (to O)", "contact_hyperfine_field_T": null}}}, "ground_state": {"method": "r²SCAN", "program": "dft", "energy_above_hull_meV_per_atom": 0, "magnetic_order": "ferromagnetic", "kind_of_order_is_decided_in_this_method": false}, "notes_on_the_results": {"notes": ["The parameters are for atoms at rest. Velocities are for the γ ray of 77.3 keV. The splitting has the sign of eQVzz, for the ground level's tabulated quadrupole moment Q of +547 mb (Stone, IAEA, INDC(NDS)-0833, 2021). A site's number counts its element's sites in the structure's order.", "At Au1 the isomer shift comes out as −3.13 mm/s.", "At Au1 the calculation gives a contact hyperfine field of −151.3 T, counted as positive along the crystal's net spin moment.", "At Au2 the isomer shift comes out as −0.11 mm/s.", "At Au2 the calculation gives a contact hyperfine field of −0.3 T, counted as positive along the crystal's net spin moment.", "By Löwdin's projections in the DFT code, Au1's d orbitals hold 9.30 electrons, and dxy + dx²−y² − (dxz + dyz)/2 − dz² is −0.45, with z along the axis of Vzz; Au2's d orbitals hold 8.99 electrons, and dxy + dx²−y² − (dxz + dyz)/2 − dz² is −0.72, with z along the axis of Vzz. These counts move charge from anions to cations, so they compare only between sites with like neighbours, and to about 0.03 electron. A positive imbalance makes Vzz more positive, but uneven p orbitals, which aren't counted, often outweigh it.", "The isomer shift is against a source in Pt, from the density at the nucleus by a straight line that is fitted to the measured shifts of 12 sites. It misses those by nearly a fifth of their range, so the shift isn't given as a value.", "The remaining notes are on the crystal's structure and ground state.", "The magnetic order is undecided, since the lowest states are too close to rank with confidence.", "Without a U, the gap in r²SCAN of a compound with moments on an open d shell can be several times too narrow."]}, "run_times": {"this_property": ["r²SCAN single point with electric field gradients (23 atoms, 144 k-points, spin-polarised): 3.0 min on 4 vCPUs (Intel Xeon).", "r²SCAN single point (23 atoms, 144 k-points, spin-polarised): 80 s on 16 vCPUs (Intel Xeon).", "Together these used 33 vCPU-minutes."]}}